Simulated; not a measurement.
{"formula": "SrRhPtAl5", "space_group": "Imm2", "property": "electric field gradients and quadrupole couplings", "method": {"name": "r²SCAN", "program": "dft", "known_error": "In our tests on 74 crystals, 83 quadrupole couplings of various elements lay typically 10% from the measured ones, and within 25% four times in five, though small ones can be far off."}, "notes": ["Spin–orbit coupling is left out, which can move the gradients at and beside Pt. In our tests it moved some heavy elements' by next to nothing, and Bi's in Bi₂Se₃ by over half."], "caution": "Some of these results are doubtful; see the notes after them.", "structure": {"cell": {"a": 4.11, "b": 7.312, "c": 10.048}, "sites": [["Sr", "2a", 0, 0, 0], ["Rh", "2b", 0, 0.5, 0.2323], ["Pt", "2b", 0, 0.5, 0.7622], ["Al", "2b", 0, 0.5, 1.0001], ["Al", "4d", 0, 0.1862, 0.6587], ["Al", "4d", 0, 0.1916, 0.3381]], "relaxed_in": "r²SCAN", "starting_structure": "a calculated one from the Open Quantum Materials Database"}, "values": {"sites": null}, "ground_state": {"method": "r²SCAN", "program": "dft", "energy_above_hull_meV_per_atom": 40, "magnetic_order": "none"}, "notes_on_the_results": {"notes": ["The gradients are for atoms at rest. Vzz is the tensor's principal value of largest size, in 10²¹ V/m², and η its asymmetry. A site's number counts its element's sites in the structure's order. None is given as a value, since a gradient at Pt didn't settle.", "The gradient at Pt didn't settle, since its Vzz of about +1.07 changes by 0.36 on a coarser mesh of k-points.", "Vzz at other sites: Sr +7.45, Rh −0.79, Al1 −5.95, Al2 +2.36, Al3 +2.01 (with η = 0.86, so of unsure sign).", "At another element's site that isn't called unsure, a coarser mesh of k-points may change the gradient by up to a quarter, or by 0.04 × 10²¹ V/m² where it is small."]}, "run_times": {"this_property": ["r²SCAN single point with electric field gradients, 2 runs (8 atoms, 800 eV cutoff): 20 s (1,536 k-points) and 95 s (2,560 k-points) on 16 vCPUs."]}}